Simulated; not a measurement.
{"formula": "SrB4O7", "space_group": "Pmn2_1", "property": "shifts of the vibrations at Γ with pressure", "method": {"name": "harmonic modes at Γ, from force constants by perturbation theory in r²SCAN, in cells with 2% less and more volume, with the shape and atoms relaxed", "program": "The DFT code, with our own scripts for the modes and their slopes", "known_error": "In our tests on 14 insulators without moments, half of 62 measured slopes, all under 10 cm⁻¹ per GPa, were met within 0.4, and nine in ten within 1.1."}, "notes": ["A Grüneisen parameter is −d ln ν/d ln V, and a slope is that times the frequency over the bulk modulus, both at zero pressure and 0 K.", "In our tests, two codes' Grüneisen parameters differed by up to 0.15 for lines above 170 cm⁻¹, and mostly by up to 0.4 for those from 90 to 150, and none under 90 was compared. For a line near 90 cm⁻¹ that pressure softens fast, they were −5.9 and −4.4.", "Polar modes are taken at their transverse frequencies.", "The remaining notes are on the crystal's structure and ground state.", "The gap in r²SCAN is typically 20 to 30% too narrow, by our tests."], "structure": {"cell": {"a": 10.719, "b": 4.429, "c": 4.238}, "sites": [["Sr", "2a", 0, 0.2117, 0], ["B", "4b", 0.1217, 0.674, 0.4707], ["B", "4b", 0.249, 0.8218, 0.9954], ["O", "2a", 0, 0.7722, 0.5766], ["O", "4b", 0.1355, 0.7266, 0.1346], ["O", "4b", 0.1414, 0.357, 0.5421], ["O", "4b", 0.2223, 0.868, 0.6383]], "relaxed_in": "r²SCAN", "starting_structure": "a measured one from the Crystallography Open Database"}, "values": {"highest_mode_slope_cm-1_per_GPa": 4.1, "highest_mode_gruneisen_parameter": 0.49, "least_gruneisen_parameter_of_modes_from_50_cm-1": 0.45, "modes": [{"frequency_cm-1": 100, "symmetry": "A1", "allowed_in": "Raman and infrared", "gruneisen_parameter": 3.3, "slope_cm-1_per_GPa": 2.0, "kinetic_energy_and_motion": "Sr 94%"}, {"frequency_cm-1": 114, "symmetry": "B2", "allowed_in": "Raman and infrared", "gruneisen_parameter": 2.5, "slope_cm-1_per_GPa": 1.8, "kinetic_energy_and_motion": "Sr 97%"}, {"frequency_cm-1": 137, "symmetry": "B2", "allowed_in": "Raman and infrared", "gruneisen_parameter": 3.7, "slope_cm-1_per_GPa": 3.2, "kinetic_energy_and_motion": "Sr 62%, O 29%"}, {"frequency_cm-1": 146, "symmetry": "A1", "allowed_in": "Raman and infrared", "gruneisen_parameter": 3.3, "slope_cm-1_per_GPa": 3.0, "kinetic_energy_and_motion": "Sr 63%, O 29%"}, {"frequency_cm-1": 153, "symmetry": "A2", "allowed_in": "Raman", "gruneisen_parameter": 2.1, "slope_cm-1_per_GPa": 2.0, "kinetic_energy_and_motion": "Sr 79%, O 16%"}, {"frequency_cm-1": 156, "symmetry": "B1", "allowed_in": "Raman and infrared", "gruneisen_parameter": 2.6, "slope_cm-1_per_GPa": 2.5, "kinetic_energy_and_motion": "Sr 60%, O 31%"}, {"frequency_cm-1": 166, "symmetry": "B1", "allowed_in": "Raman and infrared", "gruneisen_parameter": 1.6, "slope_cm-1_per_GPa": 1.7, "kinetic_energy_and_motion": "O 72%, B 25%"}, {"frequency_cm-1": 178, "symmetry": "A2", "allowed_in": "Raman", "gruneisen_parameter": 1.06, "slope_cm-1_per_GPa": 1.2, "kinetic_energy_and_motion": "O 58%, B 22%, Sr 20%"}, {"frequency_cm-1": 260, "symmetry": "B2", "allowed_in": "Raman and infrared", "gruneisen_parameter": 1.42, "slope_cm-1_per_GPa": 2.3, "kinetic_energy_and_motion": "O 88%"}, {"frequency_cm-1": 261, "symmetry": "A2", "allowed_in": "Raman", "gruneisen_parameter": 1.15, "slope_cm-1_per_GPa": 1.9, "kinetic_energy_and_motion": "O 90%"}, {"frequency_cm-1": 280, "symmetry": "A1", "allowed_in": "Raman and infrared", "gruneisen_parameter": 1.57, "slope_cm-1_per_GPa": 2.8, "kinetic_energy_and_motion": "O 87%"}, {"frequency_cm-1": 281, "symmetry": "B1", "allowed_in": "Raman and infrared", "gruneisen_parameter": 1.71, "slope_cm-1_per_GPa": 3.0, "kinetic_energy_and_motion": "O 97%"}, {"frequency_cm-1": 283, "symmetry": "B2", "allowed_in": "Raman and infrared", "gruneisen_parameter": 0.87, "slope_cm-1_per_GPa": 1.5, "kinetic_energy_and_motion": "O 81%, B 18%"}, {"frequency_cm-1": 293, "symmetry": "A1", "allowed_in": "Raman and infrared", "gruneisen_parameter": 0.53, "slope_cm-1_per_GPa": 1.0, "kinetic_energy_and_motion": "O 83%, B 17%"}, {"frequency_cm-1": 301, "symmetry": "B2", "allowed_in": "Raman and infrared", "gruneisen_parameter": 1.17, "slope_cm-1_per_GPa": 2.2, "kinetic_energy_and_motion": "O 85%"}, {"frequency_cm-1": 325, "symmetry": "A2", "allowed_in": "Raman", "gruneisen_parameter": 0.64, "slope_cm-1_per_GPa": 1.3, "kinetic_energy_and_motion": "O 90%"}, {"frequency_cm-1": 362, "symmetry": "A1", "allowed_in": "Raman and infrared", "gruneisen_parameter": 1.01, "slope_cm-1_per_GPa": 2.3, "kinetic_energy_and_motion": "O 92%"}, {"frequency_cm-1": 419, "symmetry": "A2", "allowed_in": "Raman", "gruneisen_parameter": 0.65, "slope_cm-1_per_GPa": 1.7, "kinetic_energy_and_motion": "O 92%"}, {"frequency_cm-1": 432, "symmetry": "A1", "allowed_in": "Raman and infrared", "gruneisen_parameter": 0.96, "slope_cm-1_per_GPa": 2.6, "kinetic_energy_and_motion": "O 97%"}, {"frequency_cm-1": 444, "symmetry": "B1", "allowed_in": "Raman and infrared", "gruneisen_parameter": 0.76, "slope_cm-1_per_GPa": 2.1, "kinetic_energy_and_motion": "O 80%, B 20%"}, {"frequency_cm-1": 448, "symmetry": "B2", "allowed_in": "Raman and infrared", "gruneisen_parameter": 1.28, "slope_cm-1_per_GPa": 3.6, "kinetic_energy_and_motion": "O 90%"}, {"frequency_cm-1": 490, "symmetry": "A1", "allowed_in": "Raman and infrared", "gruneisen_parameter": 0.86, "slope_cm-1_per_GPa": 2.6, "kinetic_energy_and_motion": "O 87%"}, {"frequency_cm-1": 500, "symmetry": "A2", "allowed_in": "Raman", "gruneisen_parameter": 0.77, "slope_cm-1_per_GPa": 2.4, "kinetic_energy_and_motion": "O 62%, B 38%"}, {"frequency_cm-1": 513, "symmetry": "B1", "allowed_in": "Raman and infrared", "gruneisen_parameter": 0.73, "slope_cm-1_per_GPa": 2.3, "kinetic_energy_and_motion": "O 95%"}, {"frequency_cm-1": 517, "symmetry": "B2", "allowed_in": "Raman and infrared", "gruneisen_parameter": 0.69, "slope_cm-1_per_GPa": 2.2, "kinetic_energy_and_motion": "O 94%"}, {"frequency_cm-1": 534, "symmetry": "A2", "allowed_in": "Raman", "gruneisen_parameter": 0.77, "slope_cm-1_per_GPa": 2.6, "kinetic_energy_and_motion": "O 68%, B 32%"}, {"frequency_cm-1": 554, "symmetry": "B2", "allowed_in": "Raman and infrared", "gruneisen_parameter": 0.98, "slope_cm-1_per_GPa": 3.4, "kinetic_energy_and_motion": "O 94%"}, {"frequency_cm-1": 579, "symmetry": "A1", "allowed_in": "Raman and infrared", "gruneisen_parameter": 0.75, "slope_cm-1_per_GPa": 2.7, "kinetic_energy_and_motion": "O 76%, B 24%"}, {"frequency_cm-1": 608, "symmetry": "B1", "allowed_in": "Raman and infrared", "gruneisen_parameter": 0.59, "slope_cm-1_per_GPa": 2.2, "kinetic_energy_and_motion": "O 89%"}, {"frequency_cm-1": 617, "symmetry": "A2", "allowed_in": "Raman", "gruneisen_parameter": 0.51, "slope_cm-1_per_GPa": 2.0, "kinetic_energy_and_motion": "O 71%, B 29%"}, {"frequency_cm-1": 625, "symmetry": "B2", "allowed_in": "Raman and infrared", "gruneisen_parameter": 0.62, "slope_cm-1_per_GPa": 2.4, "kinetic_energy_and_motion": "O 88%"}, {"frequency_cm-1": 633, "symmetry": "A1", "allowed_in": "Raman and infrared", "gruneisen_parameter": 0.85, "slope_cm-1_per_GPa": 3.4, "kinetic_energy_and_motion": "O 82%, B 18%"}, {"frequency_cm-1": 635, "symmetry": "A1", "allowed_in": "Raman and infrared", "gruneisen_parameter": 1.09, "slope_cm-1_per_GPa": 4.3, "kinetic_energy_and_motion": "B 54%, O 46%"}, {"frequency_cm-1": 638, "symmetry": "A2", "allowed_in": "Raman", "gruneisen_parameter": 1.26, "slope_cm-1_per_GPa": 5.0, "kinetic_energy_and_motion": "B 75%, O 25%; stretches B–O"}, {"frequency_cm-1": 646, "symmetry": "B1", "allowed_in": "Raman and infrared", "gruneisen_parameter": 1.24, "slope_cm-1_per_GPa": 5.0, "kinetic_energy_and_motion": "B 71%, O 29%; stretches B–O"}, {"frequency_cm-1": 655, "symmetry": "B1", "allowed_in": "Raman and infrared", "gruneisen_parameter": 0.54, "slope_cm-1_per_GPa": 2.2, "kinetic_energy_and_motion": "O 64%, B 36%"}, {"frequency_cm-1": 704, "symmetry": "A1", "allowed_in": "Raman and infrared", "gruneisen_parameter": 0.88, "slope_cm-1_per_GPa": 3.9, "kinetic_energy_and_motion": "O 55%, B 45%"}, {"frequency_cm-1": 713, "symmetry": "A2", "allowed_in": "Raman", "gruneisen_parameter": 1.27, "slope_cm-1_per_GPa": 5.7, "kinetic_energy_and_motion": "O 67%, B 33%; stretches B–O"}, {"frequency_cm-1": 721, "symmetry": "B2", "allowed_in": "Raman and infrared", "gruneisen_parameter": 1.21, "slope_cm-1_per_GPa": 5.5, "kinetic_energy_and_motion": "B 59%, O 41%; stretches B–O"}, {"frequency_cm-1": 733, "symmetry": "A1", "allowed_in": "Raman and infrared", "gruneisen_parameter": 1.44, "slope_cm-1_per_GPa": 6.6, "kinetic_energy_and_motion": "O 53%, B 47%; stretches B–O"}, {"frequency_cm-1": 749, "symmetry": "A2", "allowed_in": "Raman", "gruneisen_parameter": 0.96, "slope_cm-1_per_GPa": 4.5, "kinetic_energy_and_motion": "O 70%, B 30%; stretches B–O"}, {"frequency_cm-1": 778, "symmetry": "B1", "allowed_in": "Raman and infrared", "gruneisen_parameter": 1.19, "slope_cm-1_per_GPa": 5.8, "kinetic_energy_and_motion": "O 54%, B 46%; stretches B–O"}, {"frequency_cm-1": 786, "symmetry": "B2", "allowed_in": "Raman and infrared", "gruneisen_parameter": 0.95, "slope_cm-1_per_GPa": 4.7, "kinetic_energy_and_motion": "O 50%, B 50%; stretches B–O"}, {"frequency_cm-1": 795, "symmetry": "B1", "allowed_in": "Raman and infrared", "gruneisen_parameter": 0.8, "slope_cm-1_per_GPa": 4.0, "kinetic_energy_and_motion": "O 86%; stretches B–O"}, {"frequency_cm-1": 798, "symmetry": "A2", "allowed_in": "Raman", "gruneisen_parameter": 0.58, "slope_cm-1_per_GPa": 2.9, "kinetic_energy_and_motion": "O 87%"}, {"frequency_cm-1": 809, "symmetry": "A1", "allowed_in": "Raman and infrared", "gruneisen_parameter": 0.52, "slope_cm-1_per_GPa": 2.6, "kinetic_energy_and_motion": "O 89%"}, {"frequency_cm-1": 812, "symmetry": "B2", "allowed_in": "Raman and infrared", "gruneisen_parameter": 0.83, "slope_cm-1_per_GPa": 4.2, "kinetic_energy_and_motion": "O 97%"}, {"frequency_cm-1": 886, "symmetry": "B1", "allowed_in": "Raman and infrared", "gruneisen_parameter": 0.57, "slope_cm-1_per_GPa": 3.1, "kinetic_energy_and_motion": "O 65%, B 35%; stretches B–O"}, {"frequency_cm-1": 888, "symmetry": "A1", "allowed_in": "Raman and infrared", "gruneisen_parameter": 0.74, "slope_cm-1_per_GPa": 4.1, "kinetic_energy_and_motion": "O 51%, B 49%; stretches B–O"}, {"frequency_cm-1": 893, "symmetry": "B2", "allowed_in": "Raman and infrared", "gruneisen_parameter": 0.74, "slope_cm-1_per_GPa": 4.1, "kinetic_energy_and_motion": "O 73%, B 27%; stretches B–O"}, {"frequency_cm-1": 930, "symmetry": "A2", "allowed_in": "Raman", "gruneisen_parameter": 0.52, "slope_cm-1_per_GPa": 3.0, "kinetic_energy_and_motion": "B 60%, O 40%; stretches B–O"}, {"frequency_cm-1": 932, "symmetry": "B1", "allowed_in": "Raman and infrared", "gruneisen_parameter": 0.61, "slope_cm-1_per_GPa": 3.6, "kinetic_energy_and_motion": "B 71%, O 29%; stretches B–O"}, {"frequency_cm-1": 950, "symmetry": "B2", "allowed_in": "Raman and infrared", "gruneisen_parameter": 0.62, "slope_cm-1_per_GPa": 3.7, "kinetic_energy_and_motion": "B 85%; stretches B–O"}, {"frequency_cm-1": 967, "symmetry": "B2", "allowed_in": "Raman and infrared", "gruneisen_parameter": 0.62, "slope_cm-1_per_GPa": 3.7, "kinetic_energy_and_motion": "B 58%, O 42%; stretches B–O"}, {"frequency_cm-1": 971, "symmetry": "B1", "allowed_in": "Raman and infrared", "gruneisen_parameter": 0.64, "slope_cm-1_per_GPa": 3.9, "kinetic_energy_and_motion": "B 62%, O 38%; stretches B–O"}, {"frequency_cm-1": 988, "symmetry": "A1", "allowed_in": "Raman and infrared", "gruneisen_parameter": 0.6, "slope_cm-1_per_GPa": 3.7, "kinetic_energy_and_motion": "B 61%, O 39%; stretches B–O"}, {"frequency_cm-1": 995, "symmetry": "A2", "allowed_in": "Raman", "gruneisen_parameter": 0.63, "slope_cm-1_per_GPa": 3.9, "kinetic_energy_and_motion": "B 62%, O 38%; stretches B–O"}, {"frequency_cm-1": 1012, "symmetry": "B1", "allowed_in": "Raman and infrared", "gruneisen_parameter": 0.84, "slope_cm-1_per_GPa": 5.3, "kinetic_energy_and_motion": "B 54%, O 46%; stretches B–O"}, {"frequency_cm-1": 1045, "symmetry": "A1", "allowed_in": "Raman and infrared", "gruneisen_parameter": 0.71, "slope_cm-1_per_GPa": 4.6, "kinetic_energy_and_motion": "B 88%; stretches B–O"}, {"frequency_cm-1": 1058, "symmetry": "B2", "allowed_in": "Raman and infrared", "gruneisen_parameter": 0.65, "slope_cm-1_per_GPa": 4.3, "kinetic_energy_and_motion": "B 83%, O 17%; stretches B–O"}, {"frequency_cm-1": 1061, "symmetry": "B1", "allowed_in": "Raman and infrared", "gruneisen_parameter": 0.48, "slope_cm-1_per_GPa": 3.2, "kinetic_energy_and_motion": "B 57%, O 43%; stretches B–O"}, {"frequency_cm-1": 1064, "symmetry": "B2", "allowed_in": "Raman and infrared", "gruneisen_parameter": 0.45, "slope_cm-1_per_GPa": 3.0, "kinetic_energy_and_motion": "B 67%, O 33%; stretches B–O"}, {"frequency_cm-1": 1071, "symmetry": "A2", "allowed_in": "Raman", "gruneisen_parameter": 0.49, "slope_cm-1_per_GPa": 3.3, "kinetic_energy_and_motion": "O 51%, B 49%; stretches B–O"}, {"frequency_cm-1": 1104, "symmetry": "A2", "allowed_in": "Raman", "gruneisen_parameter": 0.58, "slope_cm-1_per_GPa": 4.0, "kinetic_energy_and_motion": "B 72%, O 28%; stretches B–O"}, {"frequency_cm-1": 1114, "symmetry": "A1", "allowed_in": "Raman and infrared", "gruneisen_parameter": 0.56, "slope_cm-1_per_GPa": 3.9, "kinetic_energy_and_motion": "B 77%, O 23%; stretches B–O"}, {"frequency_cm-1": 1153, "symmetry": "A1", "allowed_in": "Raman and infrared", "gruneisen_parameter": 0.48, "slope_cm-1_per_GPa": 3.5, "kinetic_energy_and_motion": "B 51%, O 49%; stretches B–O"}, {"frequency_cm-1": 1169, "symmetry": "A2", "allowed_in": "Raman", "gruneisen_parameter": 0.64, "slope_cm-1_per_GPa": 4.7, "kinetic_energy_and_motion": "B 53%, O 47%; stretches B–O"}, {"frequency_cm-1": 1219, "symmetry": "B1", "allowed_in": "Raman and infrared", "gruneisen_parameter": 0.46, "slope_cm-1_per_GPa": 3.5, "kinetic_energy_and_motion": "B 64%, O 36%; stretches B–O"}, {"frequency_cm-1": 1346, "symmetry": "B2", "allowed_in": "Raman and infrared", "gruneisen_parameter": 0.49, "slope_cm-1_per_GPa": 4.1, "kinetic_energy_and_motion": "B 67%, O 33%; stretches B–O"}], "bulk_modulus_GPa": 160, "percent_change_of_axes_for_1_percent_of_volume": {"a": 0.37, "b": 0.32, "c": 0.32}}, "ground_state": {"method": "r²SCAN", "program": "dft", "energy_above_hull_meV_per_atom": 0, "magnetic_order": "none"}, "notes_on_the_results": {"notes": ["A separate calculation of its harmonic spectrum, by frozen waves, found no imaginary mode at its own wavevectors."]}, "run_times": {"this_property": ["r²SCAN relaxation in a fixed cell, 6 runs (24 atoms, 196 k-points): from 10 s (4 steps) to 37 s (5 steps) on 16 vCPUs, summing to 2.6 min.", "r²SCAN DFPT Γ-point phonons with their ground state, 3 runs (24 atoms, 60 k-points): 60 to 73 s each on 16 vCPUs (Intel Xeon), summing to 3.4 min.", "Together these used 97 vCPU-minutes."]}}